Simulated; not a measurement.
{"formula": "PdAuBi2", "space_group": "P-3m1", "property": "electron–phonon coupling and superconductivity", "method": {"name": "Harmonic phonons and their coupling to the electrons by linear response in PBEsol, with spin–orbit coupling, and then the isotropic Eliashberg equations, with an assumed μ* of 0.13, the conventional value (arXiv:cond-mat/9604124), which we take at the phonons' root mean square energy", "program": "dft", "known_error": "In our tests on 11 heavy superconductors it gave 0.4 to 3.4 times the measured transition temperatures, and typically 0.8 times."}, "notes": ["The mesh of phonons stands for a supercell 11 Å wide. The electrons' smearing of 0.4 eV, with which the phonons were calculated, can hide a weak charge-density wave. For the sums over the Fermi surface, the phonons and their coupling were interpolated onto a much denser mesh.", "Our own script gets the gap at 0 K, which is Δ and not 2Δ, from the isotropic transition by Mitrović's fit, the coherence length from that gap, and the penetration depth from λ and the plasma energy, as means over directions for a crystal without defects.", "It's in PBEsol since we don't run r²SCAN's linear response with spin–orbit coupling."], "caution": "Some of these results are doubtful; see the notes after them.", "values": {"electron_phonon_coupling_lambda": 0.48, "lambda_by_the_element_that_moves": {"Pd": 0.08, "Au": 0.13, "Bi": 0.27}, "three_lowest_branches_share_of_lambda_percent": 44, "most_strongly_coupled_share_of_the_zone_that_gives_half_of_lambda_percent": 45, "superconducting_temperature_K": 0.44, "superconducting_temperature_at_other_mu_star_K": {"0.10": 0.8, "0.16": 0.21}, "superconducting_temperature_anisotropic_K": 0.44, "superconducting_temperature_by_mcmillans_formula_K": 0.51, "superconducting_temperature_by_allen_and_dynes_formula_K": 0.52, "superconducting_gap_meV": 0.068, "london_penetration_depth_nm": 44, "coherence_length_nm": 1700, "sommerfeld_coefficient_with_phonon_enhancement_mJ_per_K2_per_mol_of_formula_units": 5.6, "states_of_both_spins_at_fermi_level_per_eV_per_atom": 0.4, "plasma_energy_eV": 5.4, "root_mean_square_fermi_speed_1e6_m_per_s": 0.81, "coupling_weighted_logarithmic_mean_phonon_energy_meV": 7.4, "coupling_weighted_root_mean_square_phonon_energy_meV": 9.0, "lambda_times_mean_square_phonon_energy_meV2": 39, "phonon_energy_below_which_half_of_lambda_lies_meV": 7.7, "highest_phonon_energy_meV": 22}, "structure": {"cell": {"a": 4.452, "c": 5.634}, "sites": [["Pd", "1a", 0, 0, 0], ["Au", "1b", 0, 0, 0.5], ["Bi", "2d", "1/3", "2/3", 0.225]], "relaxed_in": "r²SCAN", "starting_structure": "a calculated one from the Open Quantum Materials Database"}, "ground_state": {"method": "r²SCAN", "program": "dft", "energy_above_hull_meV_per_atom": 0, "magnetic_order": "none"}, "notes_on_the_results": {"notes": ["The values aren't for the structure given, but for the one to which it relaxes again in PBEsol without spin–orbit coupling, where its volume is 2.5% smaller.", "The anisotropic transition temperature is from equations that let the gap vary over the Fermi surface, and follow the density of states away from the Fermi level. At a quarter of that temperature, the middle 90% of the states at the Fermi level have gaps of 0.059 to 0.074 meV, a spread of 22% of their mean. With a transition under 1 K, that spread is unsure, and isn't among the values.", "With an eighth of the points on the mesh for the Fermi surface, λ comes out 1% lower, and the transition within 0.1 K. The full mesh's density of states is within 3% of the converged one. The phonons' own mesh wasn't refined. At q = (0.5, 0, 0) and q = (0.5, 0, 0.5) in the reciprocal axes of the cell that is given, where a distortion would double the primitive cell, the phonons are merely interpolated, so an instability there could be missed."]}, "run_times": {"this_property": ["PBEsol single point (4 atoms, 100 k-points): 5 s on 4 vCPUs (Intel Xeon).", "PBEsol relaxation (4 atoms, 525 k-points, 5 steps): 11 s on 4 vCPUs (Intel Xeon).", "PBEsol relaxation (4 atoms, 2,304 k-points, 5 steps): 18 s on 16 vCPUs (Intel Xeon).", "PBEsol+SOC DFPT electron–phonon coupling with its ground state, Boltzmann resistivity and Eliashberg equations (4 atoms, 486 k-points, 18-point q-mesh, 9,216-point fine k- and q-mesh): 45 min on 60 vCPUs (Intel Xeon).", "Together these used 45 vCPU-hours."]}}